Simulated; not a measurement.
{"formula": "WRuIr2", "space_group": "Cmcm", "property": "Mössbauer parameters", "of": {"nucleus": "99Ru"}, "method": {"name": "r²SCAN", "program": "dft", "known_error": "In our tests its isomer shifts missed 11 measured ones by 0.06 mm/s on average, of a range of 1.9."}, "notes": ["The parameters are for atoms at rest. Velocities are for the γ ray of 89.4 keV. The coupling is eQVzz, for the excited level's tabulated quadrupole moment Q of +231 mb (Stone, IAEA, INDC(NDS)-0833, 2021).", "The isomer shift is against Ru metal, from the density at the nucleus by a straight line that is fitted to the measured shifts of 11 sites. Four of those are complex ions, which we calculated in salts of our own choice. We haven't compared this nucleus's calculated couplings with measured ones.", "Spin–orbit coupling is left out, which can move the gradients at and beside W and Ir. In our tests it moved some heavy elements' by next to nothing, and Bi's in Bi₂Se₃ by over half."], "caution": "The crystal's structure or ground state is in some doubt; see the notes after the results.", "values": {"sites": {"Ru": {"isomer_shift_mm_per_s": -0.11, "quadrupole_coupling_mm_per_s": -0.33, "Vzz_1e21_V_per_m2": -4.26, "asymmetry": 0.21, "Vzz_axis": "along c"}}}, "structure": {"cell": {"a": 5.468, "b": 9.55, "c": 4.373}, "sites": [["W", "4c", 0, 0.1685, 0.25], ["Ru", "4c", 0, 0.6661, 0.25], ["Ir", "8g", 0.2484, 0.4163, 0.25]], "relaxed_in": "r²SCAN", "starting_structure": "a guess, made by putting other elements into another crystal's structure, and relaxing or resizing it with learned potentials"}, "ground_state": {"method": "r²SCAN", "program": "dft", "energy_above_hull_meV_per_atom": 0, "magnetic_order": "none"}, "notes_on_the_results": {"notes": ["By Löwdin's projections, Ru's d orbitals hold 7.27 electrons, and dxy + dx²−y² − (dxz + dyz)/2 − dz² is 0.00, with z along the axis of Vzz. These counts move charge from anions to cations, so they compare only between sites with like neighbours, and to about 0.03 electron. A positive imbalance makes Vzz more positive, but uneven p orbitals, which aren't counted, often outweigh it.", "The remaining notes are on the crystal's structure and ground state.", "Learned potentials relaxed some other structures of this formula and put them higher, and DFT didn't calculate them, so one may still be lower."]}, "run_times": {"this_property": ["r²SCAN single point with electric field gradients, 2 runs (8 atoms): 14 s (1,728 k-points) and 28 s (3,510 k-points) on 16 vCPUs (AMD EPYC).", "r²SCAN single point (8 atoms, 891 k-points): 34 s on 4 vCPUs (AMD EPYC).", "Together these used 13 vCPU-minutes."]}}